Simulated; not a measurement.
{"title": "A matched pair for the selective deposition of HfO₂: HfCl₄, with BuSH as the inhibitor, on oxidised Cu and on SiO₂", "precursor": "HfCl₄ [hafnium tetrachloride]", "inhibitor": "BuSH [butanethiol]", "co-reactant": "H₂O [water]", "series": ["Selective deposition: HfCl₄ [hafnium tetrachloride], after BuSH [butanethiol], on two surfaces. The first is each member in turn, and the second is amorphous SiO₂ with 4.1 OH per nm²", "Selective deposition: HfCl₄ [hafnium tetrachloride], after each inhibitor, on two surfaces. The first is Cu₂O(100) with 5.6 bridging OH per nm² (a model of copper's native oxide), and the second is amorphous SiO₂ with 4.1 OH per nm²"], "method": "Plane-wave PAW DFT, on periodic slabs. Learned potentials quenched any glass and proposed the poses and paths, and r²SCAN+rVV10 refined the lowest, so it gives the structures, bond lengths and charges. The other functionals' energies are single points on those structures, with hybrids only where the slab has a gap. A lower pose or path may exist, and only a few sorts of first reaction were searched. On a layer those were up to three sorts at what is left of the surface, and one attack on the inhibitor.", "known_errors": "Such calculations failed our test of whether they predict a measured selectivity. A kinetic rule, which we fixed beforehand, turned their energies into a call of growth on one surface, on the other, or with no selectivity. It was right for 22 of 50 published cases (44%), where always saying “no selectivity” is right for 25. Of the 25 selective cases it got 6 and had 3 backwards, and it called 9 of the other 25 selective. Where all the functionals agreed it was right for 19 of 38. On 24 further cases it got 11, as does that same guess. This tests the slabs, the energies and that rule together, and says nothing of any one energy's accuracy. The simpler comparisons of rates that are given here weren't tested themselves, and neither they nor the methods' agreement should be read as a forecast of whether or where a film grows. Each surface is one small, ideal patch, which is taken to stay as it is. A rate is that of the most reactive site that was found, however scarce, so a face with few such sites can seem as reactive as one with many. Steps, grain boundaries, dirt, later reactions, the precursor's decomposition in the gas and the growth of nuclei are left out, so a ratio of first steps' rates isn't a film's selectivity. This method's transition states missed our check against measurements: r²SCAN+rVV10 put 18 of 19, mostly of small molecules on silicon and metals, lower against the gas than experiments do, and was off by 0.38 eV on average (76% of their mean size, or 3.7 decades in a rate at 250 °C), and rev-vdW-DF2 by 0.30 eV (59%). A second check judged r²SCAN+rVV10's mean errors by pass marks that we fixed beforehand. Its measurements are mostly of small molecules, and its desorptions mostly of weakly bound ones, near 200 K. The 55 free-energy barriers to desorption from metals were 22% off, mostly too high, which passes, but is no better than guessing one value for all (rev-vdW-DF2 was 30% off, mostly too low, and misses). Without Au and Ag r²SCAN+rVV10's error is 32%, which would miss. The 31 on bare oxides and graphite were 18% off, which passes (rev-vdW-DF2 was 29% off, and misses). The 20 prefactors of desorption were 1.5 decades off, mostly too high, which only just passes, but is no better than guessing one value for all. The 16 free-energy barriers to a first reaction on metals were 26% off, mostly too low, which misses (rev-vdW-DF2 was 26% off, mostly too low, and misses). The 14 free-energy barriers to a layer's decomposition on metals were 51% off, mostly too high, which misses, and is no better than guessing one value for all (rev-vdW-DF2 was 50% off, and misses). The worst was four times too high, in a perfect layer that left its fragments no free site, and 3 more layers gave no value. The 10 chances that a precursor reacts at a collision were 4.2 decades off, too high in 8, which misses, and is no better than guessing one value for all (rev-vdW-DF2 was 4.0 decades off, too high in 8, and misses). About half of those references are our estimates from the dose that saturates a face, whereas the calculation is for its best site. The 12 chances that H₂ or CH₄ reacts at a collision with a metal were 1.6 decades off, too high in 12, which passes (rev-vdW-DF2 was 1.0 decades off, too high in 10, and passes). The 43 full layers' densities were 27% off, which misses. On metals the outcome was right for 42 of 43 molecules that react on heating, and 18 of 27 that leave whole, which misses. Another 5 of its slowest cases hadn't ended. No rate was checked for a precursor of Mo, Ru or Hf, on a native oxide, or for any precursor on a layer. The SiO₂ slab isn't in its lowest form. The values here count from the slab as it was prepared, unless they say otherwise.", "definitions": "Energies are electronic ones, in eV, with no zero-point term. A binding energy, a top and a reaction energy count from the surface and the molecule apart, and are negative where they lie lower. A reaction's top is its highest saddle, or what stands in for one, and its products may lie higher still. Its barrier is that top above the whole molecule's bound state, as it's given. No barrier was searched between that state and the gas or a path's start, so the desorption barrier is taken as the binding's size. A reaction's values are those of the site where its path was followed, and its product may lie lower at another. A table of the fastest reaction's rates takes each method's own fastest at each temperature. But on a layer each reaction's way in from the gas was followed too, and gives the top where it's the harder step. A layer's loss counts from the intact layer, with any co-reactant apart. It's that of one of the better-held molecules, so a weaker one may go sooner, and the last ones later. A method that has no value for it is given r²SCAN+rVV10's in the fates. Those and the uptakes are a freshly dosed layer's, before any co-reactant. A star marks what is bound to the surface, and ·H a molecule or ligand that has taken up a hydrogen.", "rates": {"about": "Rates are by transition-state theory, from each named method's energies on r²SCAN+rVV10's structures, with a value for each temperature. The spread is the range of the methods' logarithms. rev-vdW-DF2 and optB88-vdW are close kin, so their agreement shows little. Gases are ideal, with their translation, rigid rotation, symmetry number and spin. Calculated vibrations are r²SCAN+rVV10's harmonic ones, of the whole molecule and of the surface's light atoms that it engages. A small imaginary one counts as real, and any under 50 cm⁻¹ is raised to that. Vibrations from the clean face are r²SCAN+rVV10's harmonic ones for the same sort of state without the inhibitor, so they leave out any entropy that crowding takes. Estimated vibrations come from a rule of ours, which turns a gas's rigid motions into soft vibrations and is fitted to calculated ones, so their prefactors are only typical ones. On 919 calculated states, most of them outside that fit, it misses the free energy's thermal part by 12% on average (about 13-fold in a rate at 280 °C), and by far more with bulky ligands, so it's shifted to match a like calculated state where there is one. Every site is taken to cover 0.2 nm², to match the calculated one, to ignore its neighbours and to trap each molecule that strikes it while it's empty. Desorption follows from that by detailed balance. “At once” marks a constant over kT/h, about 10¹³ s⁻¹, where this theory fails and no spread is given. A reaction's rate is how fast an unreacted site is converted for good, if that were its only reaction. A product can fall back until its by-product leaves, or until a further step uses it up, which is assumed to take a second. Only the time that a site spends unreacted is counted, so a rate can exceed that step's. A layer's group that leaves as a molecule counts as lost only once it's in the gas. The rate includes the wait for a molecule, so it can't exceed the collisions, and methods that all reach that limit may still differ on the barrier. Tunnelling, other conformers and a weakly bound molecule's free gliding are left out, so the spread isn't the whole error. These are single steps on an ideal face, and not rates of growth.", "celsius": [150, 250, 350], "pressures_Pa": {"precursor": 10, "inhibitor": 100, "co-reactant": 100}}, "surfaces": {"oxidised Cu": {"is": "Cu₂O(100) with 5.6 bridging OH per nm² (a model of copper's native oxide)", "note": "A real native oxide is disordered, can have Cu(II) at its top, and has the metal beneath it. This slab has none of those, and no Cu that lacks a bond.", "slab's_band_edges_from_the_vacuum_eV": {"r²SCAN+rVV10": {"highest_filled": -4.15, "lowest_empty": -3.0}, "HSE06-D3(BJ)": {"highest_filled": -4.9, "lowest_empty": -2.5}}}, "SiO₂": {"is": "amorphous SiO₂ with 4.1 OH per nm²", "note": "This is one patch of 1.5 nm² of one glass, whose sites differ from each other and from other patches'. It has strained small rings, and hollows about 5 Å deep.", "slab's_band_edges_from_the_vacuum_eV": {"r²SCAN+rVV10": {"highest_filled": -8.15, "lowest_empty": -1.93}, "HSE06-D3(BJ)": {"highest_filled": -9.09, "lowest_empty": -1.75}}}}, "precursor_on_the_clean_surfaces": {"oxidised Cu": {"cell": "1.43 nm², 120 atoms before the gas, 1×1 k-points and 540 eV", "whole_molecule": {"held_by": "2 bonds between its Hf and the face's O and 2 hydrogen bonds between its Cl and the face's H", "shortest_distances_Å": {"its Hf to the face's O": 2.3, "its Cl to the face's H": 2.31}, "its_most_stretched_bond": "Hf–Cl, by 6%", "bader_charge_of_the_bound_molecule_e": -0.11, "binding_energy_eV": {"r²SCAN+rVV10": -1.81, "rev-vdW-DF2": -1.35, "optB88-vdW": -1.54, "HSE06-D3(BJ)": -1.92, "spread": "0.57 eV (31%)"}, "vibrations": "calculated", "desorption": {"log10_prefactor_per_second_at_250_C": 17.1, "log10_rate_constant_per_second": {"r²SCAN+rVV10": [-3.2, 0.7, 3.3], "rev-vdW-DF2": [2.3, 5.2, 7.1], "optB88-vdW": [0.0, 3.3, 5.5], "HSE06-D3(BJ)": [-4.5, -0.3, 2.5], "spread": [6.8, 5.5, 4.6]}}}, "fastest_reaction_by_r²SCAN+rVV10_at_250_C": {"equation": "O–H* + HfCl₄ → O–HfCl₃* + HCl", "sort": "exchange of its Cl with the face's O–H", "lengths_at_its_top_Å": {"O–H, parting": 1.74, "H–Cl, forming": 1.33, "Hf–O, forming": 2.01}, "reaction_energy_with_the_by_product_in_the_gas_eV": {"r²SCAN+rVV10": -0.87, "rev-vdW-DF2": -0.58, "optB88-vdW": -0.71, "HSE06-D3(BJ)": -0.97, "spread": "0.39 eV (45%)"}, "desorption_barrier_of_the_by_product_eV": "The products lie under 0.1 eV higher apart than where the path ended, which may be a strained state.", "vibrations": "calculated and estimated", "log10_prefactor_per_second_at_250_C": 13.2}, "other_reactions": [{"equation": "HfCl₄ → HfCl₃* + Cl*, with one of the face's OH pulled off it and onto the Hf", "r²SCAN+rVV10": {"reaction_energy_eV": -2.0}, "notes_on_the_results": {"doubts": ["At 250 °C its product mostly falls back.", "A path with a saddle 0.17 eV lower was passed over, for its poorer product or its other stages."]}}]}, "SiO₂": {"cell": "1.45 nm², 101 atoms before the gas, 1×1 k-points and 540 eV", "whole_molecule": {"held_by": "2 bonds between its Hf and the face's O and 2 hydrogen bonds between its Cl and the face's H", "shortest_distances_Å": {"its Hf to the face's O": 2.32, "its Cl to the face's H": 2.36}, "its_most_stretched_bond": "Hf–Cl, by 6%", "bader_charge_of_the_bound_molecule_e": -0.04, "binding_energy_eV": {"r²SCAN+rVV10": -1.32, "rev-vdW-DF2": -1.03, "optB88-vdW": -1.28, "HSE06-D3(BJ)": -1.36, "ωB97M-V": -1.44, "spread": "0.41 eV (31%)"}, "vibrations": "calculated", "desorption": {"log10_prefactor_per_second_at_250_C": 17.4, "log10_rate_constant_per_second": {"r²SCAN+rVV10": [3.0, 5.7, 7.6], "rev-vdW-DF2": [6.4, 8.5, 9.9], "optB88-vdW": [3.5, 6.2, 8.0], "HSE06-D3(BJ)": [2.5, 5.4, 7.3], "ωB97M-V": [1.6, 4.6, 6.7], "spread": [4.8, 3.9, 3.2]}}}, "fastest_reaction_by_r²SCAN+rVV10_at_250_C": {"equation": "O–H* + HfCl₄ → O–HfCl₃* + HCl", "sort": "exchange of its Cl with the face's O–H", "lengths_at_its_top_Å": {"O–H, parting": 1.39, "H–Cl, forming": 1.43, "Hf–O, forming": 2.1}, "reaction_energy_with_the_by_product_in_the_gas_eV": {"r²SCAN+rVV10": -0.56, "rev-vdW-DF2": -0.43, "optB88-vdW": -0.59, "HSE06-D3(BJ)": -0.66, "ωB97M-V": -0.67, "spread": "0.24 eV (43%)"}, "desorption_barrier_of_the_by_product_eV": {"r²SCAN+rVV10": 0.5, "rev-vdW-DF2": 0.4, "optB88-vdW": 0.49, "HSE06-D3(BJ)": 0.43, "ωB97M-V": 0.49, "spread": "0.10 eV (20%)"}, "vibrations": "calculated", "log10_prefactor_per_second_at_250_C": 12.5}}}, "inhibitor_on_the_clean_surfaces": {"oxidised Cu": {"cell": "1.43 nm², 120 atoms before the gas, 1×1 k-points and 540 eV", "whole_molecule": {"held_by": "1 hydrogen bond between its S and the face's H and 1 hydrogen bond between its H and the face's O", "shortest_distances_Å": {"its S to the face's H": 2.3, "its H to the face's O": 2.15}, "bader_charge_of_the_bound_molecule_e": 0.01, "binding_energy_eV": {"r²SCAN+rVV10": -0.78, "rev-vdW-DF2": -0.67, "optB88-vdW": -0.83, "HSE06-D3(BJ)": -0.86, "spread": "0.19 eV (24%)"}, "vibrations": "calculated", "desorption": {"log10_prefactor_per_second_at_250_C": 17.3, "log10_rate_constant_per_second": {"r²SCAN+rVV10": [9.3, 10.8, 11.8], "rev-vdW-DF2": [10.6, 11.9, 12.7], "optB88-vdW": [8.6, 10.3, 11.4], "HSE06-D3(BJ)": [8.2, 10.0, 11.2], "spread": [2.4, 1.9, 1.5]}}}, "fastest_reaction_by_r²SCAN+rVV10_at_250_C": {"equation": "OH* + BuSH → SBu* + H₂O", "sort": "condensation of its S–H with the face's O–H group", "lengths_at_its_top_Å": {"S–H, parting": 1.42, "H–O, forming": 1.63, "Cu–S, forming": 2.21}, "desorption_barrier_of_the_by_product_eV": "The products lie under 0.1 eV higher apart than where the path ended, which may be a strained state.", "vibrations": "calculated", "log10_prefactor_per_second_at_250_C": 12.5}, "other_reactions": [{"equation": "BuSH → SBu* + H*, by S–H scission", "doubts": ["Some of these results are doubtful; see the notes after them."], "notes_on_the_results": {"doubts": ["Its reaction energy is that of a lower form of the product, to which no way was calculated."]}}]}, "SiO₂": {"cell": "1.45 nm², 101 atoms before the gas, 1×1 k-points and 540 eV", "whole_molecule": {"held_by": "2 hydrogen bonds between its S and the face's H", "shortest_distances_Å": {"its S to the face's H": 2.17}, "bader_charge_of_the_bound_molecule_e": 0.09, "binding_energy_eV": {"r²SCAN+rVV10": -0.94, "rev-vdW-DF2": -0.9, "optB88-vdW": -1.14, "HSE06-D3(BJ)": -1.03, "ωB97M-V": -0.94, "spread": "0.24 eV (26%)"}, "vibrations": "calculated", "desorption": {"log10_prefactor_per_second_at_250_C": 17.4, "log10_rate_constant_per_second": {"r²SCAN+rVV10": [7.6, 9.5, 10.8], "rev-vdW-DF2": [8.1, 9.9, 11.1], "optB88-vdW": [5.2, 7.5, 9.1], "HSE06-D3(BJ)": [6.5, 8.6, 10.0], "ωB97M-V": [7.6, 9.5, 10.8], "spread": [2.9, 2.4, 2.0]}}}, "fastest_reaction_by_r²SCAN+rVV10_at_250_C": {"equation": "OH* + BuSH → SBu* + H₂O", "sort": "condensation of its S–H with the face's O–H group", "lengths_at_its_top_Å": {"S–H, parting": 1.68, "Si–O, parting": 1.74, "H–O, forming": 1.16, "Si–S, forming": 2.47}, "desorption_barrier_of_the_by_product_eV": {"r²SCAN+rVV10": 0.2, "rev-vdW-DF2": 0.06, "optB88-vdW": 0.13, "HSE06-D3(BJ)": 0.06, "ωB97M-V": 0.17, "spread": "0.14 eV (70%)"}, "vibrations": "calculated", "log10_prefactor_per_second_at_250_C": 11.9}, "other_reactions": [{"equation": "BuSH → SBu* + H*, by S–H scission, opening one of the face's Si–O bonds", "notes_on_the_results": {"doubts": ["At 250 °C its product mostly falls back.", "A path with a saddle 0.12 eV lower was passed over, for its poorer product or its other stages."]}}]}}, "inhibitor_layers": {"oxidised Cu": {"form": "a layer of C₄H₉S from BuSH, held by S–Cu bonds, in place of some of the face's OH (BuSH + OH* → C₄H₉S* + H₂O)", "molecules_in_the_cell": 8, "molecules_per_nm2": 5.6, "height_Å": 5.9, "bonds_to_the_face": {"S–Cu": {"for_each_molecule": 2.0, "mean_Å": 2.13}}, "share_of_the_face_hidden_from_above": 1.0, "widest_opening_from_above_Å": 0.0, "widest_opening_with_one_missing_Å": 1.2, "energy_of_adding_the_first_eV": {"r²SCAN+rVV10": -1.26, "rev-vdW-DF2": -1.15, "optB88-vdW": -1.21, "HSE06-D3(BJ)": -1.46, "spread": "0.31 eV (25%)"}, "loss_by_heat": {"equation": "C₄H₉S* → C₄H₈ + SH*", "reaction_energy_with_the_by_product_in_the_gas_eV": {"r²SCAN+rVV10": 1.5, "rev-vdW-DF2": 1.35, "optB88-vdW": 1.53, "HSE06-D3(BJ)": 1.52, "spread": "0.18 eV (12%)"}, "vibrations": "calculated", "log10_rate_per_molecule_per_second": {"r²SCAN+rVV10": [-14.8, -9.5, -5.8], "rev-vdW-DF2": [-14.6, -9.3, -5.7], "optB88-vdW": [-15.3, -9.9, -6.2], "HSE06-D3(BJ)": [-20.5, -14.1, -9.7], "spread": [5.9, 4.8, 4.0]}}, "loss_by_H₂O": {"equation": "C₄H₉S* + H₂O → BuSH + OH*", "reaction_energy_with_the_by_product_in_the_gas_eV": {"r²SCAN+rVV10": 1.35, "rev-vdW-DF2": 1.29, "optB88-vdW": 1.44, "HSE06-D3(BJ)": 1.57, "ωB97M-V": 1.54, "spread": "0.28 eV (21%)"}, "vibrations": "calculated", "log10_rate_per_molecule_per_second": {"r²SCAN+rVV10": [-18.0, -14.2, -11.5], "rev-vdW-DF2": [-20.2, -16.0, -13.1], "optB88-vdW": [-20.2, -15.9, -13.0], "HSE06-D3(BJ)": [-22.8, -18.1, -14.8], "ωB97M-V": [-24.7, -19.6, -16.1], "spread": [6.7, 5.4, 4.6]}}}, "SiO₂": {"form": "a layer of C₄H₉S from BuSH, held by S–Si bonds, in place of some of the face's OH (BuSH + OH* → C₄H₉S* + H₂O)", "molecules_in_the_cell": 5, "molecules_per_nm2": 3.4, "height_Å": 3.5, "bonds_to_the_face": {"S–Si": {"for_each_molecule": 1.0, "mean_Å": 2.11}}, "share_of_the_face_hidden_from_above": 0.94, "widest_opening_from_above_Å": 1.6, "widest_opening_with_one_missing_Å": 2.4, "face's_protons_left_in_the_cell": {"O–H": 1}, "energy_of_adding_the_first_eV": {"r²SCAN+rVV10": 0.24, "rev-vdW-DF2": 0.19, "optB88-vdW": 0.06, "HSE06-D3(BJ)": 0.06, "ωB97M-V": 0.2, "spread": "0.18 eV (75%)"}, "notes_on_the_results": {"doubts": ["By r²SCAN+rVV10 this form wouldn't be taken up in 100 s at 100 Pa and then stay for a second, between 100 and 300 °C, so the layer may not form.", "At 200 °C, with the inhibitor at 100 Pa and what it gives off at 0.1 Pa, this layer's free energy is about 1.7 eV a cell above that of the clean face, by r²SCAN+rVV10 and a lone molecule's thermal terms. So it would fill only with more of the inhibitor, or less of that gas."]}}}, "precursor_on_a_full_layer": {"oxidised Cu": {"cell": "1.43 nm², with 216 atoms in the slab and its layer, 1×1 k-points and a cutoff of 540 eV", "not_searched": ["The layer leaves no site for exchange of its Cl with the face's O–H."], "whole_molecule": {"held_by": "no bond or hydrogen bond, going by distances", "shortest_distances_Å": {"its Hf to an inhibitor's H": 3.01}, "height_of_its_Hf_above_the_undisturbed_layer's_highest_heavy_atom_Å": 3.4, "bader_charge_of_the_bound_molecule_e": 0.0, "binding_energy_eV": {"r²SCAN+rVV10": -0.33, "rev-vdW-DF2": -0.28, "optB88-vdW": -0.44, "HSE06-D3(BJ)": -0.39, "spread": "0.16 eV (48%)"}, "vibrations": "estimated", "desorption": {"log10_rate_constant_per_second": {"r²SCAN+rVV10": ["at once", "at once", "at once"], "rev-vdW-DF2": ["at once", "at once", "at once"], "optB88-vdW": [12.6, "at once", "at once"], "HSE06-D3(BJ)": ["at once", "at once", "at once"]}}}}, "SiO₂": "It wasn't calculated, since this layer isn't shown to stay at any of these temperatures, by any of the methods."}, "precursor_on_a_layer_with_one_molecule_missing": {"oxidised Cu": {"cell": "1.43 nm², with 204 atoms in the slab and its layer, 1×1 k-points and a cutoff of 540 eV", "whole_molecule": {"held_by": "no bond or hydrogen bond, going by distances", "shortest_distances_Å": {"its Cl to an inhibitor's H": 2.87}, "height_of_its_Hf_above_the_undisturbed_layer's_highest_heavy_atom_Å": 2.2, "bader_charge_of_the_bound_molecule_e": 0.01, "binding_energy_eV": {"r²SCAN+rVV10": -0.41, "rev-vdW-DF2": -0.36, "optB88-vdW": -0.55, "HSE06-D3(BJ)": -0.49, "spread": "0.19 eV (46%)"}, "vibrations": "estimated", "desorption": {"log10_rate_constant_per_second": {"r²SCAN+rVV10": [12.9, "at once", "at once"], "rev-vdW-DF2": ["at once", "at once", "at once"], "optB88-vdW": [11.2, 12.3, 12.9], "HSE06-D3(BJ)": [12.0, 12.9, "at once"]}}}, "fastest_reaction_by_r²SCAN+rVV10_at_250_C": {"equation": "O–H* + HfCl₄ → O–HfCl₃* + HCl", "sort": "exchange of its Cl with the face's O–H", "lengths_at_its_top_Å": {"O–H, parting": 1.9, "H–Cl, forming": 1.31, "Hf–O, forming": 1.94}, "reaction_energy_with_the_by_product_in_the_gas_eV": {"r²SCAN+rVV10": 0.36, "rev-vdW-DF2": 0.63, "optB88-vdW": 0.48, "HSE06-D3(BJ)": 0.18, "spread": "0.45 eV (125%)"}, "desorption_barrier_of_the_by_product_eV": "The products lie under 0.1 eV higher apart than where the path ended, which may be a strained state.", "vibrations": "calculated and estimated", "log10_prefactor_per_second_at_250_C": 12.2}}, "SiO₂": "It wasn't calculated, since this layer isn't shown to stay at any of these temperatures, by any of the methods."}, "comparison": {"about": "These are calculated steps on ideal slabs, and no forecast of whether or where a film grows, even where the methods agree. A rule that we built on such steps called 22 of 50 published cases of selective deposition rightly (44%), where always saying “no selectivity” gets 25. What follows comes from the same states as the rates above. The precursor's uptake is how often an empty site gains it for at least a second. Where the bound molecule stays that long, every collision is assumed to count, less any that a calculated saddle before that state turns back. Otherwise it's the collisions times the chance of its likeliest reaction that leaves its central atom there. It has a range where a product can fall back or carry that atom off, or where the whole molecule, if it ignored its neighbours, would fill most sites but leaves within a second, as the further step that uses that state up takes a second or no time. Where r²SCAN+rVV10 has a by-product leave within that second, its calculated exit is the further step, and gives no range. By our own criterion the inhibitor stays where a lone molecule takes the layer's form within 100 s at 100 Pa, and then can't return to the gas within a second. A form that loses an H to a metal, or an acidic one to a bare metallic nitride's N or a metal's adsorbed O (whose hop to the metal is assumed), stays instead unless it's over 0.2 eV uphill in free energy, with that H adsorbed or gone as H₂ at 0.1 Pa, and always where we lack the H's energy. The layer is then taken to be complete, unless heat removes one of its molecules, or takes one over the top of a scission on a metal (other than a β hydrogen's), within a second, which may only thin it, and the precursor then has no rate. Nor has it where a form that wouldn't last crosses such a top, or loses one of two fragments other than H, sooner than it returns to the gas. Otherwise, where no form stays the surface is taken to be clean, though a few molecules may still break there, and where only another form does, whose layer wasn't calculated, the precursor has no rate. A layer is full by our own cut-off on what a further molecule gains, and a missing molecule's site is as it was before the inhibitor came. Further bonds, cross-links and reactions of a molecule's leftover ligands are left out, and only a few sorts of loss were searched. A form that has given off a by-product is assumed not to return, though on a hydroxylated oxide it might, by taking a neighbouring OH's proton.", "the_inhibitor's_fate": {"oxidised Cu": {"r²SCAN+rVV10": ["stays", "stays", "stays"], "rev-vdW-DF2": ["stays", "stays", "stays"], "optB88-vdW": ["stays", "stays", "stays"], "HSE06-D3(BJ)": ["stays", "stays", "stays"]}, "SiO₂": {"r²SCAN+rVV10": ["reacts too slowly to stay", "reacts too slowly to stay", "reacts too slowly to stay"], "rev-vdW-DF2": ["reacts too slowly to stay", "reacts too slowly to stay", "reacts too slowly to stay"], "optB88-vdW": ["reacts too slowly to stay", "reacts too slowly to stay", "reacts too slowly to stay"], "HSE06-D3(BJ)": ["reacts too slowly to stay", "reacts too slowly to stay", "reacts too slowly to stay"], "ωB97M-V": ["reacts too slowly to stay", "reacts too slowly to stay", "reacts too slowly to stay"]}}, "log10_of_the_precursor's_uptake_on_oxidised Cu_over_that_on_SiO₂": {"without the inhibitor": {"r²SCAN+rVV10": [0.0, 0.0, 0.0], "rev-vdW-DF2": [0.0, 0.3, 0.7], "optB88-vdW": [0.0, 0.0, 0.0], "HSE06-D3(BJ)": [0.0, 0.0, 0.0], "spread": [0.0, 0.3, 0.7]}}, "at_250_C": {"the inhibitor": "By r²SCAN+rVV10, on oxidised Cu the inhibitor stays, and on SiO₂ it reacts too slowly to stay.", "without the inhibitor": "By r²SCAN+rVV10, on oxidised Cu the precursor is taken up by reacting (O–H* + HfCl₄ → O–HfCl₃* + HCl), at about 10^4 s⁻¹. On SiO₂ the precursor is taken up by reacting (O–H* + HfCl₄ → O–HfCl₃* + HCl), at about 10^4 s⁻¹. Its calculated uptake is within tenfold on the two by all 4 methods. It's over 1 s⁻¹ on both by all 4 methods."}}, "run_times": {"about": "Measured hours of all the calculations that this pair draws on, most of which other records share. A card is a GPU.", "programs": ["dft", "dft", "PET-MAD-S 1.6.0", "dft-python", "simple-dftd3 1.7"], "r²SCAN+rVV10": {"core_hours": 471.83}, "rev-vdW-DF2": {"core_hours": 37.11}, "optB88-vdW": {"core_hours": 40.4}, "HSE06-D3(BJ)": {"core_hours": 11.23, "card_hours": 0.53}, "ωB97M-V": {"core_hours": 28.41, "card_hours": 0.28}, "searches, and other runs": {"core_hours": 430.66, "card_hours": 0.26}}}